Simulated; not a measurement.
{"formula": "PrRhO3", "space_group": "Pnma", "property": "band gap under pressure", "method": {"name": "r²SCAN, from cells of slightly less and more volume with the shape and atoms relaxed, at 0 K", "program": "our DFT code", "known_error": "In our tests of r²SCAN on nine mostly stiff crystals without moments, the gap's dE/d ln V was on average 1.0 eV from the measured one and its dE/dP 7 meV per GPa, though a soft crystal's error per GPa can be many times that; none of those tests used our PAW files with 4f in the core."}, "notes": ["With 4f held in the core, the band edges are those of the other electrons, and the real crystal may have a 4f level between them.", "The remaining notes are on the crystal's structure and ground state.", "Pr is calculated as trivalent, with its 4f electrons held in the core, so their moment and levels are left out. Its PAW file is pslibrary's, regenerated with an added f projector that was set by agreement with VASP.", "Pr's filled 4f level can really lie above the anions' bands, and narrow the gap greatly."], "caution": "The crystal's structure or ground state is in some doubt; see the notes after the results.", "structure": {"cell": {"a": 5.819, "b": 7.847, "c": 5.418}, "sites": [["Pr", "4c", 0.072, 0.25, 0.4781], ["Rh", "4a", 0, 0, 0], ["O", "4c", 0.4709, 0.25, 0.6026], ["O", "8d", 0.1984, 0.5506, 0.6895]], "relaxed_in": "r²SCAN", "starting_structure": "a measured one from the Crystallography Open Database"}, "values": {"gap_slope_with_pressure_meV_per_GPa": 7.4, "gap_slope_with_log_volume_eV": -1.45, "least_direct_gap_slope_with_log_volume_eV": -1.47, "hydrostatic_bulk_modulus_GPa": 197}, "ground_state": {"method": "r²SCAN", "program": "our DFT code", "energy_above_hull_meV_per_atom": 0, "band_gap_eV": 0.85, "magnetic_order_without_4f_moments": "none"}, "notes_on_the_results": {"notes": ["With 2% less and more volume (steps of 0.02 in ln V), and the shape and atoms relaxed, the pressure changes by +4.13 and −3.77 GPa, which is a bulk modulus of 197 GPa. Each 1% of volume changes a by 0.26%, b by 0.30% and c by 0.44%.", "The r²SCAN gap changes by +30 meV when squeezed and by −28 meV when stretched, so dE/d ln V is −1.45 eV and dE/dP is 7.4 meV per GPa.", "The gap stays direct, so the least direct gap has nearly the same slope.", "The remaining notes are on the crystal's structure and ground state.", "In our tests on compounds of Rh, Ir, Pd, Pt or Au with oxygen or a halogen, so narrow a gap in r²SCAN was typically 45 to 65% narrower than HSE06's, which may itself be too wide."]}, "run_times": {"this_property": ["Our DFT code, r²SCAN relaxation in a fixed cell, 6 runs (20 atoms, 160 k-points): from 14 s (2 steps) to 21 s (4 steps) on 16 vCPUs (AMD EPYC), summing to 1.7 min.", "Our DFT code, r²SCAN single point with band energies, 3 runs (20 atoms, 96 k-points): from 10 s (bands at 47 k-points) to 11 s (bands at 44 k-points) on 16 vCPUs (AMD EPYC), summing to 32 s.", "Together these used 36 vCPU-minutes."]}}